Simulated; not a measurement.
{"series": "Core levels after a step on amorphous InGaZnO₄ with 6.9 OH per nm²: first a precursor of Al binds at O–H and loses Me as CH₄; and in this step H₂O replaces the grafted group's Me with OH, releasing CH₄", "what_changes": "the rest of the precursor", "about": "These values are gathered from the members' own records, and the series may have further members that aren't given here. A pair of members is compared in the methods that have both. The methods disagree on it if two put it in opposite orders, each by more than any stated margin, and it's otherwise too close to tell if one is within that margin. Signs are counted likewise. A percentage is null where the mean size is within the margin. Agreement between methods doesn't show that they're right.", "quantities": [{"quantity": "Al 2p3/2 binding energy from the clean face's vacuum level, in eV", "methods_and_checks": ["Plane-wave PAW DFT in VASP 6.6.1, as the difference of total energies with and without a core hole, corrected on a surface for the hole's periodic images. Each functional takes the same structure, which r²SCAN+rVV10 in our DFT code relaxed, mostly from a learned potential's proposal. Each element's binding energies are tied to one measured line, so the functionals' agreement on their size shows little, and it's their changes between members that test them. The runs have a frozen core, and on our test molecules r²SCAN's 2p shifts of Al, Si, P and S were on average 6 to 7% larger than all-electron PySCF's, by up to 0.6 eV, and some metals' were off by as large a share or more. A small shift whose initial- and final-state parts nearly cancel can be off by a larger one. A member with unlike atoms of an element gives the sort that its note names. Unless the quantity names an element, that atom can be of another element from one member to the next, as the one that binds comes first. Outside metals each face has its own zero, its vacuum level, so a change of binding energy between faces includes that of their potentials, and spectra wouldn't show it as it stands. Members can differ in their site and coverage, and their own records have the known errors."], "members": [{"member": "AlMe₂(OiPr) monomer", "note": "2p3/2 of Al in C3H8AlO2, bonded to 2 O, and to 2 O of the surface; its sort is unchecked against measurements", "r²SCAN": 78.62, "HSE06": 78.61, "PBEsol": 78.43}, {"member": "AlMe₂Cl monomer", "note": "2p3/2 of Al in AlClHO, bonded to O and Cl, and to 2 O of the surface; its own record has a doubt; its sort is unchecked against measurements", "r²SCAN": 79.24, "HSE06": 79.24, "PBEsol": 79.01}, {"member": "AlMe₃ monomer", "note": "2p3/2 of Al in CH4AlO, bonded to O and C, and to 2 O of the surface; its own record has a doubt; its sort is unchecked against measurements", "r²SCAN": 77.91, "HSE06": 77.87, "PBEsol": 77.77}], "agreement": {"margin": 0.1, "all methods": {"on_each_member's_sign": {"agree": 3, "disagree": 0}, "on_each_pair's_order": {"agree": 3, "disagree": 0}}, "HSE06 against r²SCAN": {"on_each_member's_sign": {"agree": 3, "disagree": 0}, "on_each_pair's_order": {"agree": 3, "disagree": 0}, "mean_difference": -0.0167, "mean_absolute_difference_as_percent_of_the_mean_size": 0.0, "mean_absolute_difference_in_changes_between_members_as_percent_of_their_mean_size": 3.0}, "PBEsol against r²SCAN": {"on_each_member's_sign": {"agree": 3, "disagree": 0}, "on_each_pair's_order": {"agree": 3, "disagree": 0}, "mean_difference": -0.187, "mean_absolute_difference_as_percent_of_the_mean_size": 0.2, "mean_absolute_difference_in_changes_between_members_as_percent_of_their_mean_size": 6.8}}}, {"quantity": "O 1s binding energy from the clean face's vacuum level, in eV", "methods_and_checks": ["Plane-wave PAW DFT in VASP 6.6.1, as the difference of total energies with and without a core hole, corrected on a surface for the hole's periodic images. Each functional takes the same structure, which r²SCAN+rVV10 in our DFT code relaxed, mostly from a learned potential's proposal. Each element's binding energies are tied to one measured line, so the functionals' agreement on their size shows little, and it's their changes between members that test them. The runs have a frozen core, and on our test molecules r²SCAN's 2p shifts of Al, Si, P and S were on average 6 to 7% larger than all-electron PySCF's, by up to 0.6 eV, and some metals' were off by as large a share or more. A small shift whose initial- and final-state parts nearly cancel can be off by a larger one. A member with unlike atoms of an element gives the sort that its note names. Unless the quantity names an element, that atom can be of another element from one member to the next, as the one that binds comes first. Outside metals each face has its own zero, its vacuum level, so a change of binding energy between faces includes that of their potentials, and spectra wouldn't show it as it stands. Members can differ in their site and coverage, and their own records have the known errors."], "members": [{"member": "AlMe₂(OiPr) monomer", "note": "1s of O in C3H8AlO2, bonded to C and Al, and to Ga of the surface; its sort is unchecked against measurements", "r²SCAN": 537.09, "HSE06": 537.12, "PBEsol": 537.12}, {"member": "AlMe₂Cl monomer", "note": "1s of O in AlClHO, bonded to H and Al, and to Zn of the surface; its own record has a doubt; its sort is unchecked against measurements", "r²SCAN": 537.19, "HSE06": 537.2, "PBEsol": 537.15}, {"member": "AlMe₃ monomer", "note": "1s of O in CH4AlO, bonded to H and Al; its own record has a doubt; its sort is unchecked against measurements", "r²SCAN": 535.64, "HSE06": 535.61, "PBEsol": 535.63}], "agreement": {"margin": 0.1, "all methods": {"on_each_member's_sign": {"agree": 3, "disagree": 0}, "on_each_pair's_order": {"agree": 2, "disagree": 0, "too_close_to_tell": 1}}, "HSE06 against r²SCAN": {"on_each_member's_sign": {"agree": 3, "disagree": 0}, "on_each_pair's_order": {"agree": 2, "disagree": 0, "too_close_to_tell": 1}, "mean_difference": 0.00333, "mean_absolute_difference_as_percent_of_the_mean_size": 0.0, "mean_absolute_difference_in_changes_between_members_as_percent_of_their_mean_size": 3.9}, "PBEsol against r²SCAN": {"on_each_member's_sign": {"agree": 3, "disagree": 0}, "on_each_pair's_order": {"agree": 2, "disagree": 0, "too_close_to_tell": 1}, "mean_difference": -0.00667, "mean_absolute_difference_as_percent_of_the_mean_size": 0.0, "mean_absolute_difference_in_changes_between_members_as_percent_of_their_mean_size": 4.5}}}, {"quantity": "C 1s binding energy from the clean face's vacuum level, in eV", "methods_and_checks": ["Plane-wave PAW DFT in VASP 6.6.1, as the difference of total energies with and without a core hole, corrected on a surface for the hole's periodic images. Each functional takes the same structure, which r²SCAN+rVV10 in our DFT code relaxed, mostly from a learned potential's proposal. Each element's binding energies are tied to one measured line, so the functionals' agreement on their size shows little, and it's their changes between members that test them. The runs have a frozen core, and on our test molecules r²SCAN's 2p shifts of Al, Si, P and S were on average 6 to 7% larger than all-electron PySCF's, by up to 0.6 eV, and some metals' were off by as large a share or more. A small shift whose initial- and final-state parts nearly cancel can be off by a larger one. A member with unlike atoms of an element gives the sort that its note names. Unless the quantity names an element, that atom can be of another element from one member to the next, as the one that binds comes first. Outside metals each face has its own zero, its vacuum level, so a change of binding energy between faces includes that of their potentials, and spectra wouldn't show it as it stands. Members can differ in their site and coverage, and their own records have the known errors."], "members": [{"member": "AlMe₂(OiPr) monomer", "note": "1s of C in C3H8AlO2, bonded to H, O and 2 C; its sort is unchecked against measurements", "r²SCAN": 291.46, "HSE06": 291.58, "PBEsol": 291.4}, {"member": "AlMe₃ monomer", "note": "1s of C in CH4AlO, bonded to 3 H and Al; its own record has a doubt; its sort is unchecked against measurements", "r²SCAN": 287.8, "HSE06": 287.86, "PBEsol": 287.9}], "agreement": {"margin": 0.1, "all methods": {"on_each_member's_sign": {"agree": 2, "disagree": 0}, "on_each_pair's_order": {"agree": 1, "disagree": 0}}, "HSE06 against r²SCAN": {"on_each_member's_sign": {"agree": 2, "disagree": 0}, "on_each_pair's_order": {"agree": 1, "disagree": 0}, "mean_difference": 0.09, "mean_absolute_difference_as_percent_of_the_mean_size": 0.0, "mean_absolute_difference_in_changes_between_members_as_percent_of_their_mean_size": 1.6}, "PBEsol against r²SCAN": {"on_each_member's_sign": {"agree": 2, "disagree": 0}, "on_each_pair's_order": {"agree": 1, "disagree": 0}, "mean_difference": 0.02, "mean_absolute_difference_as_percent_of_the_mean_size": 0.0, "mean_absolute_difference_in_changes_between_members_as_percent_of_their_mean_size": 4.4}}}, {"quantity": "shift from the substrate's own line, of a surface atom that the species has changed, in eV", "methods_and_checks": ["Plane-wave PAW DFT in VASP 6.6.1, as the difference of total energies with and without a core hole, corrected on a surface for the hole's periodic images. Each functional takes the same structure, which r²SCAN+rVV10 in our DFT code relaxed, mostly from a learned potential's proposal. Each element's binding energies are tied to one measured line, so the functionals' agreement on their size shows little, and it's their changes between members that test them. The runs have a frozen core, and on our test molecules r²SCAN's 2p shifts of Al, Si, P and S were on average 6 to 7% larger than all-electron PySCF's, by up to 0.6 eV, and some metals' were off by as large a share or more. A small shift whose initial- and final-state parts nearly cancel can be off by a larger one. A member with unlike atoms of an element gives the sort that its note names. Unless the quantity names an element, that atom can be of another element from one member to the next, as the one that binds comes first. Outside metals each face has its own zero, its vacuum level, so a change of binding energy between faces includes that of their potentials, and spectra wouldn't show it as it stands. Members can differ in their site and coverage, and their own records have the known errors."], "members": [{"member": "AlMe₂(OiPr) monomer", "note": "1s of surface O bonded to Zn and Ga, and to Al of the species; its sort is unchecked against measurements", "r²SCAN": 0.58, "HSE06": 0.56, "PBEsol": 0.59}, {"member": "AlMe₂Cl monomer", "note": "1s of surface O bonded to 2 Zn, and to Al of the species; its own record has a doubt; its sort is unchecked against measurements", "r²SCAN": 0.5, "HSE06": 0.5, "PBEsol": 0.52}, {"member": "AlMe₃ monomer", "note": "1s of surface O bonded to Ga and In, and to Al of the species; its own record has a doubt; its sort is unchecked against measurements", "r²SCAN": 0.83, "HSE06": 0.85, "PBEsol": 0.8}], "agreement": {"margin": 0.1, "all methods": {"on_each_member's_sign": {"agree": 3, "disagree": 0}, "on_each_pair's_order": {"agree": 2, "disagree": 0, "too_close_to_tell": 1}}, "HSE06 against r²SCAN": {"on_each_member's_sign": {"agree": 3, "disagree": 0}, "on_each_pair's_order": {"agree": 2, "disagree": 0, "too_close_to_tell": 1}, "mean_difference": 0.0, "mean_absolute_difference_as_percent_of_the_mean_size": 2.1, "mean_absolute_difference_in_changes_between_members_as_percent_of_their_mean_size": 12.1}, "PBEsol against r²SCAN": {"on_each_member's_sign": {"agree": 3, "disagree": 0}, "on_each_pair's_order": {"agree": 2, "disagree": 0, "too_close_to_tell": 1}, "mean_difference": 0.0, "mean_absolute_difference_as_percent_of_the_mean_size": 3.1, "mean_absolute_difference_in_changes_between_members_as_percent_of_their_mean_size": 15.2}}}]}